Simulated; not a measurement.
{"formula": "La2Cu2O5", "space_group": "C2/c", "property": "band gap and magnetic moments under pressure", "method": {"name": "r²SCAN, from cells of slightly less and more volume with the shape and atoms relaxed, at 0 K", "program": "dft", "known_error": "In our tests of r²SCAN on nine mostly stiff crystals without moments, the gap's dE/d ln V was on average 1.0 eV from the measured one and its dE/dP 7 meV per GPa, though a soft crystal's error per GPa can be many times that, and those tests say nothing of a magnet's slopes."}, "notes": ["The remaining notes are on the crystal's structure and ground state.", "A real form can lie above another if it is made at high pressure or temperature. DFT can also misrank two forms, as r²SCAN puts rutile above anatase, and hcp Co above bcc.", "r²SCAN can choose the wrong magnetic order, or give one to a crystal that really has none."], "caution": "Some of these results are doubtful; see the notes after them.", "structure": {"cell": {"a": 13.886, "b": 3.752, "c": 27.433, "beta": 102.6}, "sites": [["La", "8f", 0.1235, 0.2439, 0.4023], ["La", "8f", 0.1371, 0.2768, 0.2683], ["La", "8f", 0.1538, 0.2947, 0.1353], ["Cu", "8f", 0.0069, 0.2288, 0.6806], ["Cu", "8f", 0.0137, 0.2537, 0.5392], ["Cu", "8f", 0.1845, 0.1212, 0.0288], ["O", "4e", 0, 0.7721, 0.25], ["O", "8f", 0.0076, 0.272, 0.1808], ["O", "8f", 0.0119, 0.2415, 0.6098], ["O", "8f", 0.0406, 0.245, 0.035], ["O", "8f", 0.1726, 0.2767, 0.9618], ["O", "8f", 0.1716, 0.1962, 0.8378], ["O", "8f", 0.1874, 0.2095, 0.7084], ["O", "8f", 0.2029, 0.1868, 0.5863]], "relaxed_in": "r²SCAN", "starting_structure": "a calculated one from the Materials Project"}, "values": {"gap_slope_with_pressure_meV_per_GPa": null, "gap_slope_with_log_volume_eV": null, "least_direct_gap_slope_with_log_volume_eV": null, "log_moment_slope_with_log_volume": 0.37, "hydrostatic_bulk_modulus_GPa": 141}, "ground_state": {"method": "r²SCAN", "program": "dft", "energy_above_hull_meV_per_atom": 33, "band_gap_eV": 0.71, "magnetic_order": "antiferromagnetic"}, "notes_on_the_results": {"notes": ["With 2% less and more volume (steps of 0.02 in ln V), and the shape and atoms relaxed, in the same magnetic order, the pressure changes by +2.97 and −2.69 GPa, which is a bulk modulus of 141 GPa. Each 1% of volume changes a by 0.41%, b by 0.25% and c by 0.34%, and the angles too.", "The r²SCAN gap changes by −49 meV when squeezed and by +27 meV when stretched. Those make no single slope. The squeezed side alone gives a dE/d ln V of 2.46 eV and the stretched side 1.36, and neither counts as a result.", "The least direct gap changes by −31 meV when squeezed and by +23 meV when stretched. Those make no single slope. The squeezed side alone gives a dE/d ln V of 1.57 eV and the stretched side 1.16, and neither counts as a result.", "The integral of the spin density's size, which is 0.18 μB per atom, changes by −0.76% when squeezed and by +0.73% when stretched, so d ln m/d ln V is 0.37.", "The remaining notes are on the crystal's structure and ground state.", "Another structure of this formula, a measured one (COD 2005541) in space group Pbam, lies 18 meV per atom below the crystal.", "Without a U, the gap in r²SCAN of a compound with moments on an open d shell can be several times too narrow."]}, "run_times": {"this_property": ["r²SCAN relaxation in a fixed cell, 9 runs (108 atoms, 36 k-points, spin-polarised): from 7.3 min (4 steps) to 12 min (6 steps) on 16 vCPUs (AMD EPYC), summing to 81 min.", "r²SCAN single point with band energies, 3 runs (108 atoms, 36 k-points, spin-polarised): from 5.4 min (bands at 22 k-points) to 5.8 min (bands at 23 k-points) on 16 vCPUs (AMD EPYC), summing to 17 min.", "Together these used 26 vCPU-hours."]}}